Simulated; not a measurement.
{"formula": "Li2CaPuO6", "space_group": "R-3", "property": "refractive index and optical absorption", "method": {"name": "r²SCAN with spin–orbit coupling, by independent particles, with the shift that would give HSE06's gap without the coupling, and without excitons, local fields or phonons", "program": "dft", "known_error": "In our tests it missed 15 measured gaps of compounds of Tl, Pb or Bi by 0.4 eV on average, mostly too low, and eight refractive indices were 4% too high."}, "notes": ["Each transition is smeared by 0.1 eV, which limits how well an onset is placed.", "The remaining notes are on the crystal's structure and ground state.", "The ground state's two gaps alone don't show whether spin–orbit coupling has inverted the bands.", "Where empty 5f levels set the gap, that in r²SCAN can be far narrower than a hybrid functional's, and we haven't tested it against measurement.", "With spin–orbit coupling a gap in r²SCAN is usually too narrow, unless the bands are inverted, so it needn't be nearer the real one than the gap without."], "caution": "Some of these results are doubtful; see the notes after them.", "structure": {"cell": {"a": 5.263, "c": 15.829}, "sites": [["Li", "6c", 0, 0, 0.1923], ["Ca", "3a", 0, 0, 0], ["Pu", "3b", 0, 0, 0.5], ["O", "18f", 0.0135, 0.3644, 0.2341]], "relaxed_in": "r²SCAN", "starting_structure": "a calculated one from the Alexandria database"}, "values": {"refractive_index_at_long_wavelengths": 2.21, "electronic_permittivity": 4.88, "refractive_index_at_589_nm": 2.94, "refractive_index_at_589_nm_by_polarisation": {"across c": 3.2, "along c": 2.31}, "birefringence_at_long_wavelengths": 0.221, "birefringence_at_589_nm": 0.896, "abbe_number": null, "onset_of_direct_absorption_at_1_per_μm_eV": 2.24, "onset_above_band_gap_eV": 0.02, "onset_of_direct_absorption_at_10_per_μm_eV": 2.24, "direct_absorption_at_589_nm_per_μm": 0, "efficiency_of_an_ideal_solar_cell_0.5_μm_thick_by_direct_absorption_percent": 16.5}, "ground_state": {"method": "r²SCAN", "program": "dft", "energy_above_hull_meV_per_atom": 134, "magnetic_order": "none", "kind_of_order_is_decided_in_this_method": false}, "notes_on_the_results": {"notes": ["Every transition is moved up by 1.83 eV, which without the coupling would make the least direct gap 2.45 eV, as in HSE06. The coupling narrows r²SCAN's least direct gap by 0.21 eV, to 0.41 eV, which the shift makes 2.24 eV. It narrows r²SCAN's band gap by 0.22 eV, and the same change turns the 2.44 eV in HSE06 into 2.22 eV.", "Up to 9 eV, the mean ε₂, smoothed by 0.1 eV, has peaks of 1.3 at 3.0 eV, 8.3 at 4.4 eV, 3.0 at 6.5 eV and 9.1 at 7.6 eV.", "The mean index doesn't rise from 656 nm to 486, where it is 2.52 and 1.71, so it has no Abbe number.", "Sunlight (AM1.5G) offers 10.3 mA/cm² above the band gap of 2.22 eV, of which a film 500 nm thick on a mirror, with no reflection at its front, absorbs 9.3. With only the radiative loss of a perfect absorber with that gap, a film's efficiency would be 16.5%. That is as uncertain as the absorption near the edge.", "Without the coupling, by the same functional and shift, absorption would reach 1 per μm at 2.45 eV, which is 0.01 eV above its band gap of 2.44 eV; the index at 589 nm would be 2.30; a film's efficiency would be 12.3%.", "The shift exceeds the unshifted direct gap with the coupling, so the strength of the absorption near the edge is uncertain. r²SCAN misplaces the f levels of Pu, so the transitions from or to them are unreliable.", "HSE06's own gap with the coupling is 2.04 eV, where this spectrum takes 2.22.", "The remaining notes are on the crystal's structure and ground state.", "The magnetic order is undecided, since the lowest states are too close to rank with confidence.", "In the search of magnetic orders, one start in a larger cell ended lower, in a structure of lower symmetry."]}, "run_times": {"this_property": ["r²SCAN single point, 2 runs (10 atoms): 4 s (81 k-points) and 8 s (7×7×7 k-mesh) on 4 vCPUs (Intel Xeon).", "r²SCAN single point with band energies (10 atoms, 200 k-points, bands at 140 k-points): 6 s on 16 vCPUs (Intel Xeon).", "HSE06 single point with band energies (10 atoms, 100 k-points, bands at 4 k-points): 55 s on 16 vCPUs (Intel Xeon).", "r²SCAN+SOC single point with band energies (10 atoms, 100 k-points, with a search for the band edges over many further k-points): 62 s on 16 vCPUs (Intel Xeon).", "r²SCAN+SOC ground state and band symmetries (10 atoms, 6×6×6 k-mesh): 22 s on 16 vCPUs (Intel Xeon).", "r²SCAN+SOC single point with independent-particle optics (10 atoms, 7×7×7 k-mesh, 21×21×21 k-mesh for the optics, 92 empty bands): 21 min on 32 vCPUs (Intel Xeon).", "r²SCAN single point with independent-particle optics (10 atoms, 7×7×7 k-mesh, 21×21×21 k-mesh for the optics, 46 empty bands): 3.4 min on 16 vCPUs (Intel Xeon).", "r²SCAN single point with independent-particle optics (10 atoms, 320 k-points, 46 empty bands, k·p interpolation between the k-points): 8.1 min on 4 vCPUs (Intel Xeon).", "Together these used 13 vCPU-hours."]}}